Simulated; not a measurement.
{"formula": "AgCu8Se6", "space_group": "R-3", "property": "plasma frequency and Fermi velocity", "method": {"name": "r²SCAN", "program": "The DFT code and BoltzTraP2 26.3.1", "known_error": "In our tests on 28 metals, its plasma frequencies missed the measured ones by 13% in the median and were mostly too high, most of all in the magnets Fe and FeSn, at 1.7 and 2.6 times the measured."}, "notes": ["BoltzTraP2 interpolated the bands from 1074 irreducible k-points. The sums over the Fermi surface are at 300 K, without spin–orbit coupling. The plasma frequency is Drude's, unscreened. All electrons are taken to have one mean free path λ, which isn't calculated. Correlations that make electrons heavier are left out."], "structure": {"cell": {"a": 6.803, "c": 20.821}, "sites": [["Ag", "3a", 0, 0, 0], ["Cu", "6c", 0, 0, 0.4357], ["Cu", "18f", 0.0151, 0.2843, 0.1379], ["Se", "18f", 0.0065, 0.6805, 0.7452]], "relaxed_in": "r²SCAN", "starting_structure": "a calculated one from the Alexandria database"}, "values": {"plasma_frequency_eV": 2.44, "rms_fermi_velocity_1e5_m_per_s": 2.56, "resistivity_times_mean_free_path_1e-16_ohm_m2": 23.1, "lowest_plasma_frequency_eV": 1.56, "highest_plasma_frequency_eV": 2.78, "resistivity_times_mean_free_path_along_best_axis_1e-16_ohm_m2": 18.5, "resistivity_times_mean_free_path_along_worst_axis_1e-16_ohm_m2": 46.0}, "ground_state": {"method": "r²SCAN", "program": "dft", "energy_above_hull_meV_per_atom": 62, "magnetic_order": "none"}, "notes_on_the_results": {"notes": ["The plasma frequency is 2.78 eV in the ab plane and 1.56 along c, with a root mean square of 2.44. On their own k-mesh, these sums have 0.65 states per eV and atom at the Fermi level.", "The resistivity times λ is 18.5 × 10⁻¹⁶ Ω m² in the ab plane and 46.0 along c, with a harmonic mean of 23.1."]}, "run_times": {"this_property": ["r²SCAN single point with band energies, 8 runs (15 atoms, 196 k-points): from 7 s (bands at 56 k-points) to 92 s (bands at 537 k-points) on 16 vCPUs, summing to 5.7 min.", "BoltzTraP2, band interpolation and Boltzmann transport, 4 runs (15 atoms, 5 bands): from 2 s (56 irreducible k-points) to 6 s (1,074 irreducible k-points) on 4 vCPUs (Intel Xeon), summing to 13 s.", "Together these used 93 vCPU-minutes."]}}